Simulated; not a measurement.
{"formula": "MgAg5Sb", "space_group": "P4/mmm", "property": "optical response and colour of a metal", "method": {"name": "r²SCAN", "program": "dft", "known_error": "In our tests on 21 metals, its reflectance near 633 nm missed the measured one by 4 percentage points in the median, but by 19 to 28 in copper, TiN and AuAl₂, and in an earlier test by 38 in VN."}, "notes": ["The spectrum is that of independent particles, without local fields or spin–orbit coupling. The free electrons' damping isn't calculated, but taken as 0.1 eV. The transitions between bands are smeared by 0.1 eV, and their lifetimes, which would smooth peaks and dips, are left out.", "A reflectance is a flat surface's at normal incidence, and the colour is that of its mirror reflection in daylight. They and ε are means over polarisations. The film is free-standing and has that mean ε, and the sunlight is AM1.5G. The sphere is far smaller than the wavelength, and a value for a range is a mean over photon energy.", "r²SCAN puts the filled d bands of Ag too high, so any transitions from them begin too low, in a true metal by some tenths of an eV.", "The lowest plasmon is taken as the first energy at which ε₁ rises through zero with an ε₂ under 2, or under 5 if that zero is sharp. The strongest peak of energy loss can lie far higher. Over 8 eV ε₁ often grazes zero, so the plasmon can be many eV wide, and another zero could have counted. Its energy hasn't been tested against measurement."], "structure": {"cell": {"a": 4.124, "c": 8.175}, "sites": [["Mg", "1a", 0, 0, 0], ["Ag", "1c", 0.5, 0.5, 0], ["Ag", "4i", 0, 0.5, 0.2519], ["Sb", "1d", 0.5, 0.5, 0.5]], "relaxed_in": "r²SCAN", "starting_structure": "a calculated one from the Alexandria database"}, "values": {"unscreened_plasma_energy_of_free_electrons_eV": 6.93, "least_unscreened_plasma_energy_over_polarisations_eV": 6.7, "polarisation_of_plasmon_and_onset": "none, as they are those of the mean ε", "lowest_plasmon_eV": 8.25, "interband_onset_eV": null, "reflectance_percent": {"450 nm": 67, "550 nm": 74, "633 nm": 79, "650 nm": 79}, "permittivity_at_633_nm": {"ε1": -17, "ε2": 10}, "interband_ε2": {"0.5 eV": 76, "0.75 eV": 49, "1 eV": 27, "1.25 eV": 21, "1.5 eV": 17, "2 eV": 9.3, "3 eV": 5.4, "5 eV": 4.0}, "plasmonic_quality_−ε1/ε2_at_633_nm": 1.6, "colour_CIELAB": {"L*": 89, "a*": 0, "b*": 5, "C*": 5}, "sunlight_absorbed_by_an_opaque_piece_percent": 21, "daylight_through_a_10_nm_film_percent": 34, "width_of_hyperbolic_range_eV": 0.0, "absorption_of_a_small_sphere_in_water_um2_per_um3": {"400 to 700 nm": 22, "700 to 1350 nm": 2.7}, "mean_interband_ε2_from_800_to_2500_nm": 34}, "ground_state": {"method": "r²SCAN", "program": "dft", "energy_above_hull_meV_per_atom": 146, "magnetic_order": "none"}, "notes_on_the_results": {"notes": ["The free electrons' plasma energy is 6.93 eV (6.7 across c and 7.4 along c). With the transitions between bands, the lowest plasmon lies at 8.25 eV, where the mean ε₁ rises through zero and ε₂, with the free electrons' part, is 1.7.", "Up to 8 eV, the mean ε₂ of the transitions between bands has a local peak of 4.6 at 4.5 eV. It is already over 1 at 0.3 eV, the lowest energy that is looked at, so no onset is given. A clear window, in which it stays under 1 just above the plasmon, is looked for only where the plasmon lies under 5 eV.", "At 633 nm, depending on the polarisation, it reflects 76% across c and 85% along c, a contrast of 9 points.", "Between 0.5 and 5 eV, a small sphere of it in water absorbs with its most prominent peak at 3.66 eV, where its cross-section for each volume is 109 μm² per μm³ and ε is −3.5 + 3.5i for the polarisation that absorbs most. The sphere's plasmon needs ε₁ near −3.5 and a small ε₂."]}, "run_times": {"this_property": ["r²SCAN single point with independent-particle optics (7 atoms, 432 k-points, 104 bands, k·p interpolation between the k-points): 1.7 min on 4 vCPUs (Intel Xeon)."]}}